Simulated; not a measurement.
{"formula": "LaAsO3", "space_group": "P2_1/c", "property": "infrared spectrum", "method": {"name": "r²SCAN, from the harmonic vibrations at Γ and the Born charges", "program": "dft", "known_error": "In our tests of r²SCAN on 200 measured infrared and Raman lines of 41 crystals, half of the frequencies were within 1.6% and nine in ten within 7%, soft ones worst, but no intensity was compared with a measurement."}, "notes": ["By symmetry, the optical modes are 15Ag + 15Bg, seen in Raman spectra alone; and 14Au + 13Bu, seen in infrared spectra alone.", "Only a few kinds of bond are examined in naming a mode's motion, so it may also stretch others.", "The lines are at their harmonic, transverse frequencies. Stability away from Γ wasn't calculated. Intensities are areas, averaged over directions and for a mole of the formula as it's written. A relative one has the largest as 100, and is null where symmetry forbids the line. Brackets give the direction of the field that is absorbed. Only the main shares of the kinetic energy are given.", "The remaining notes are on the crystal's structure and ground state.", "The gap in r²SCAN is typically 20 to 30% too narrow, by our tests."], "values": {"infrared_active_lines": 27, "strongest_line_cm-1": 627, "its_intensity_km_per_mol": 864, "total_intensity_km_per_mol": 4019, "highest_polar_longitudinal_frequency_cm-1": 801, "lines": [{"frequency_cm-1": 75, "symmetry": "Au (∥ b)", "relative_intensity": 1, "raman_active": false, "kinetic_energy": "La 83%"}, {"frequency_cm-1": 82, "symmetry": "Bg", "relative_intensity": null, "raman_active": true, "kinetic_energy": "La 65%, As 22%"}, {"frequency_cm-1": 89, "symmetry": "Ag", "relative_intensity": null, "raman_active": true, "kinetic_energy": "La 58%, As 27%, O 16%"}, {"frequency_cm-1": 95, "symmetry": "Ag", "relative_intensity": null, "raman_active": true, "kinetic_energy": "La 71%, As 18%"}, {"frequency_cm-1": 101, "symmetry": "Au (∥ b)", "relative_intensity": 0, "raman_active": false, "kinetic_energy": "La 78%, As 16%"}, {"frequency_cm-1": 106, "symmetry": "Ag", "relative_intensity": null, "raman_active": true, "kinetic_energy": "La 87%"}, {"frequency_cm-1": 114, "symmetry": "Bg", "relative_intensity": null, "raman_active": true, "kinetic_energy": "La 72%, As 23%"}, {"frequency_cm-1": 116, "symmetry": "Bu (⊥ b)", "relative_intensity": 2, "raman_active": false, "kinetic_energy": "La 54%, As 23%, O 23%"}, {"frequency_cm-1": 127, "symmetry": "Bg", "relative_intensity": null, "raman_active": true, "kinetic_energy": "As 36%, La 34%, O 30%"}, {"frequency_cm-1": 132, "symmetry": "Bu (⊥ b)", "relative_intensity": 18, "raman_active": false, "kinetic_energy": "O 41%, La 31%, As 28%", "motion": "shifts AsO₃ groups"}, {"frequency_cm-1": 132, "symmetry": "Au (∥ b)", "relative_intensity": 2, "raman_active": false, "kinetic_energy": "O 48%, As 44%", "motion": "shifts AsO₃ groups"}, {"frequency_cm-1": 135, "symmetry": "Ag", "relative_intensity": null, "raman_active": true, "kinetic_energy": "As 41%, O 36%, La 24%", "motion": "shifts AsO₃ groups"}, {"frequency_cm-1": 140, "symmetry": "Bg", "relative_intensity": null, "raman_active": true, "kinetic_energy": "O 50%, As 30%, La 20%"}, {"frequency_cm-1": 155, "symmetry": "Ag", "relative_intensity": null, "raman_active": true, "kinetic_energy": "As 40%, O 33%, La 28%"}, {"frequency_cm-1": 165, "symmetry": "Bu (⊥ b)", "relative_intensity": 13, "raman_active": false, "kinetic_energy": "As 49%, La 26%, O 25%", "motion": "shifts AsO₃ groups"}, {"frequency_cm-1": 174, "symmetry": "Au (∥ b)", "relative_intensity": 18, "raman_active": false, "kinetic_energy": "As 40%, La 39%, O 21%"}, {"frequency_cm-1": 177, "symmetry": "Ag", "relative_intensity": null, "raman_active": true, "kinetic_energy": "O 44%, As 42%", "motion": "shifts AsO₃ groups"}, {"frequency_cm-1": 180, "symmetry": "Au (∥ b)", "relative_intensity": 5, "raman_active": false, "kinetic_energy": "As 47%, O 39%", "motion": "shifts AsO₃ groups"}, {"frequency_cm-1": 180, "symmetry": "Bg", "relative_intensity": null, "raman_active": true, "kinetic_energy": "O 58%, La 31%"}, {"frequency_cm-1": 199, "symmetry": "Bg", "relative_intensity": null, "raman_active": true, "kinetic_energy": "La 40%, O 31%, As 29%", "motion": "stretches La–O"}, {"frequency_cm-1": 199, "symmetry": "Ag", "relative_intensity": null, "raman_active": true, "kinetic_energy": "O 64%, As 26%", "motion": "turns AsO₃ groups"}, {"frequency_cm-1": 199, "symmetry": "Bu (⊥ b)", "relative_intensity": 22, "raman_active": false, "kinetic_energy": "La 49%, O 28%, As 22%"}, {"frequency_cm-1": 209, "symmetry": "Bg", "relative_intensity": null, "raman_active": true, "kinetic_energy": "O 49%, As 39%"}, {"frequency_cm-1": 213, "symmetry": "Au (∥ b)", "relative_intensity": 3, "raman_active": false, "kinetic_energy": "O 81%", "motion": "turns AsO₃ groups"}, {"frequency_cm-1": 214, "symmetry": "Bu (⊥ b)", "relative_intensity": 4, "raman_active": false, "kinetic_energy": "O 68%, La 21%", "motion": "turns AsO₃ groups"}, {"frequency_cm-1": 218, "symmetry": "Bg", "relative_intensity": null, "raman_active": true, "kinetic_energy": "O 53%, As 31%, La 16%", "motion": "turns AsO₃ groups"}, {"frequency_cm-1": 225, "symmetry": "Bu (⊥ b)", "relative_intensity": 5, "raman_active": false, "kinetic_energy": "O 84%", "motion": "turns AsO₃ groups"}, {"frequency_cm-1": 228, "symmetry": "Au (∥ b)", "relative_intensity": 7, "raman_active": false, "kinetic_energy": "O 85%", "motion": "turns AsO₃ groups"}, {"frequency_cm-1": 234, "symmetry": "Ag", "relative_intensity": null, "raman_active": true, "kinetic_energy": "O 79%", "motion": "turns AsO₃ groups"}, {"frequency_cm-1": 237, "symmetry": "Au (∥ b)", "relative_intensity": 6, "raman_active": false, "kinetic_energy": "O 65%, As 33%", "motion": "turns AsO₃ groups"}, {"frequency_cm-1": 261, "symmetry": "Bu (⊥ b)", "relative_intensity": 16, "raman_active": false, "kinetic_energy": "O 82%", "motion": "turns AsO₃ groups"}, {"frequency_cm-1": 266, "symmetry": "Bg", "relative_intensity": null, "raman_active": true, "kinetic_energy": "O 91%", "motion": "turns AsO₃ groups"}, {"frequency_cm-1": 266, "symmetry": "Ag", "relative_intensity": null, "raman_active": true, "kinetic_energy": "O 90%", "motion": "turns AsO₃ groups"}, {"frequency_cm-1": 337, "symmetry": "Ag", "relative_intensity": null, "raman_active": true, "kinetic_energy": "O 95%", "motion": "bends AsO₃ groups"}, {"frequency_cm-1": 337, "symmetry": "Au (∥ b)", "relative_intensity": 11, "raman_active": false, "kinetic_energy": "O 89%", "motion": "bends AsO₃ groups"}, {"frequency_cm-1": 350, "symmetry": "Bg", "relative_intensity": null, "raman_active": true, "kinetic_energy": "O 93%", "motion": "bends AsO₃ groups"}, {"frequency_cm-1": 361, "symmetry": "Bu (⊥ b)", "relative_intensity": 23, "raman_active": false, "kinetic_energy": "O 85%", "motion": "bends AsO₃ groups"}, {"frequency_cm-1": 386, "symmetry": "Ag", "relative_intensity": null, "raman_active": true, "kinetic_energy": "O 88%", "motion": "bends AsO₃ groups"}, {"frequency_cm-1": 404, "symmetry": "Bu (⊥ b)", "relative_intensity": 34, "raman_active": false, "kinetic_energy": "O 80%, As 20%", "motion": "bends AsO₃ groups"}, {"frequency_cm-1": 408, "symmetry": "Au (∥ b)", "relative_intensity": 0, "raman_active": false, "kinetic_energy": "O 82%, As 18%", "motion": "bends AsO₃ groups"}, {"frequency_cm-1": 424, "symmetry": "Bg", "relative_intensity": null, "raman_active": true, "kinetic_energy": "O 84%, As 15%", "motion": "bends AsO₃ groups"}, {"frequency_cm-1": 442, "symmetry": "Bu (⊥ b)", "relative_intensity": 11, "raman_active": false, "kinetic_energy": "O 94%", "motion": "bends AsO₃ groups"}, {"frequency_cm-1": 444, "symmetry": "Ag", "relative_intensity": null, "raman_active": true, "kinetic_energy": "O 83%, As 17%", "motion": "bends AsO₃ groups"}, {"frequency_cm-1": 447, "symmetry": "Au (∥ b)", "relative_intensity": 12, "raman_active": false, "kinetic_energy": "O 96%", "motion": "bends AsO₃ groups"}, {"frequency_cm-1": 451, "symmetry": "Bg", "relative_intensity": null, "raman_active": true, "kinetic_energy": "O 83%, As 15%", "motion": "bends AsO₃ groups"}, {"frequency_cm-1": 568, "symmetry": "Au (∥ b)", "relative_intensity": 77, "raman_active": false, "kinetic_energy": "O 82%, As 18%", "motion": "stretches As–O antisymmetrically"}, {"frequency_cm-1": 575, "symmetry": "Bu (⊥ b)", "relative_intensity": 33, "raman_active": false, "kinetic_energy": "O 81%, As 18%", "motion": "stretches As–O antisymmetrically"}, {"frequency_cm-1": 601, "symmetry": "Ag", "relative_intensity": null, "raman_active": true, "kinetic_energy": "O 85%, As 15%", "motion": "stretches As–O antisymmetrically"}, {"frequency_cm-1": 627, "symmetry": "Bu (⊥ b)", "relative_intensity": 100, "raman_active": false, "kinetic_energy": "O 82%, As 18%", "motion": "stretches As–O antisymmetrically"}, {"frequency_cm-1": 632, "symmetry": "Bg", "relative_intensity": null, "raman_active": true, "kinetic_energy": "O 84%, As 15%", "motion": "stretches As–O antisymmetrically"}, {"frequency_cm-1": 647, "symmetry": "Ag", "relative_intensity": null, "raman_active": true, "kinetic_energy": "O 84%, As 16%", "motion": "stretches As–O antisymmetrically"}, {"frequency_cm-1": 670, "symmetry": "Au (∥ b)", "relative_intensity": 1, "raman_active": false, "kinetic_energy": "O 83%, As 17%", "motion": "stretches As–O antisymmetrically"}, {"frequency_cm-1": 684, "symmetry": "Bg", "relative_intensity": null, "raman_active": true, "kinetic_energy": "O 86%", "motion": "stretches As–O antisymmetrically"}, {"frequency_cm-1": 743, "symmetry": "Ag", "relative_intensity": null, "raman_active": true, "kinetic_energy": "O 90%", "motion": "stretches As–O symmetrically"}, {"frequency_cm-1": 753, "symmetry": "Bu (⊥ b)", "relative_intensity": 16, "raman_active": false, "kinetic_energy": "O 90%", "motion": "stretches As–O"}, {"frequency_cm-1": 754, "symmetry": "Bg", "relative_intensity": null, "raman_active": true, "kinetic_energy": "O 89%", "motion": "stretches As–O symmetrically"}, {"frequency_cm-1": 758, "symmetry": "Au (∥ b)", "relative_intensity": 24, "raman_active": false, "kinetic_energy": "O 90%", "motion": "stretches As–O symmetrically"}]}, "structure": {"cell": {"a": 6.48, "b": 7.035, "c": 8.512, "beta": 128.62}, "sites": [["La", "4e", 0.1473, 0.1443, 0.3708], ["As", "4e", 0.3687, 0.6701, 0.6146], ["O", "4e", 0.086, 0.6762, 0.9774], ["O", "4e", 0.2104, 0.0192, 0.9439], ["O", "4e", 0.3728, 0.6039, 0.816]], "relaxed_in": "r²SCAN", "starting_structure": "a calculated one from the Alexandria database"}, "ground_state": {"method": "r²SCAN", "program": "dft", "energy_above_hull_meV_per_atom": 0, "magnetic_order": "none"}, "notes_on_the_results": {"notes": ["The Born charges, as means over directions and each element's atoms, are 4.30 for La, 2.62 for As and −2.30 for O. A line's dipole needn't follow from the mean Born charges, since their principal values run from 1.86 to 3.32 for As and from −3.62 to −1.17 for O."]}, "run_times": {"this_property": ["r²SCAN DFPT Γ-point phonons, permittivity and Born charges with their ground state (20 atoms, 36 k-points, further k-points of its own for the field's response): 33 s on 16 vCPUs (AMD EPYC)."]}}